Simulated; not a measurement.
{"formula": "AgCuF5", "space_group": "Cmcm", "property": "one free layer's structure and bands, and the energy to peel it off the crystal", "method": {"name": "r²SCAN+rVV10", "program": "dft", "known_error": "Layers with moments or a Hubbard U are all but untested against measurement, and in our tests of r²SCAN+rVV10 on others its exfoliation energies lay within the wide scatter of measurements for three crystals and 35% under the one measurement for a fourth, and of gapless layers only graphene has been compared, whose work function it put 0.3 eV too low."}, "notes": ["The layer's values leave out spin–orbit coupling.", "The free layer keeps the order of spins that it has within the crystal, and no other was tried.", "Without a Hubbard U, r²SCAN can turn an insulating oxide or halide with moments into a metal, so the real layer may have a gap.", "The shortest contact between the crystal's layers is F–F.", "The layer was relaxed with about 14 Å of vacuum between its images, keeping its symmetry, and wasn't tested for distortions or unstable vibrations. Its cell is converged to about 0.3% by its stress, with any steps made between relaxations in fixed cells.", "The space group and the ground state are the bulk crystal's, as are the sizes of the errors in the later notes, though their warnings about the method hold for the layer too.", "The remaining notes are on the crystal's structure and ground state.", "Without a U, r²SCAN+rVV10 can turn an insulating oxide or halide with moments into a metal.", "r²SCAN+rVV10 can give a metal moments that are too large, or that the real one lacks, and can choose the wrong order."], "caution": "Some of these results are doubtful; see the notes after them.", "structure": {"free_layer": {"layer_group_in_its_standard_setting": "pmma", "cell": {"a": 5.608, "b": 7.159, "gamma": 90.0}, "columns": ["element", "x", "y", "height_Å", "moment_within_its_sphere_μB"], "atoms": [["Ag", 0.0, 0.75, -1.216, -0.45], ["Ag", 0.0, 0.25, 1.216, -0.45], ["Cu", 0.5, 0.0, 0.0, 1.15], ["Cu", 0.5, 0.5, 0.0, 1.15], ["F", 0.2582, 0.5507, -1.264, 0.03], ["F", 0.2582, 0.9493, -1.264, 0.03], ["F", 0.7418, 0.5507, -1.264, 0.03], ["F", 0.7418, 0.9493, -1.264, 0.03], ["F", 0.5, 0.25, -0.63, 0.2], ["F", 0.5, 0.75, 0.63, 0.2], ["F", 0.2582, 0.0508, 1.264, 0.03], ["F", 0.2582, 0.4492, 1.264, 0.03], ["F", 0.7418, 0.0508, 1.264, 0.03], ["F", 0.7418, 0.4492, 1.264, 0.03]], "relaxed_in": "r²SCAN+rVV10"}, "bulk_crystal": {"cell": {"a": 5.617, "b": 10.146, "c": 7.109}, "sites": [["Ag", "4c", 0, 0.366, 0.25], ["Cu", "4a", 0, 0, 0], ["F", "4c", 0, 0.07, 0.25], ["F", "16h", 0.2389, 0.1245, 0.5523]], "relaxed_in": "r²SCAN+rVV10", "starting_structure": "a calculated one from the Alexandria database"}}, "values": {"exfoliation_energy_meV_per_Å2": 15.4, "exfoliation_energy_meV_per_atom": 44, "exfoliation_energy_from_a_better_stacking_meV_per_Å2": 20.8, "layer_band_gap_eV": 0.0, "layer_gap_of_one_spin_eV": 1.8, "layer_work_function_eV": 7.81, "layer_magnetic_order": "ferrimagnetic", "layer_net_moment_μB_per_formula_unit": 1.0, "layer_thickness_between_outermost_nuclei_Å": 2.53, "layer_strain_when_freed_percent": {"least": -0.2, "greatest": 0.7}, "layer_spacing_in_the_crystal_Å": 5.07, "shortest_contact_between_layers_Å": 2.66}, "ground_state": {"method": "r²SCAN+rVV10", "program": "dft", "energy_above_hull_meV_per_atom": 55, "magnetic_order": "ferrimagnetic"}, "notes_on_the_results": {"notes": ["By an estimate from runs of rigid layers, the crystal would gain 5.4 meV/Å² by sliding its layers to another stacking.", "The layer's bands touch or nearly do, so in this method any gap is under 0.05 eV.", "Those are one spin's bands, and the other spin has a gap.", "The remaining notes are on the crystal's structure and ground state.", "Another structure of this formula, one built by analogy with a form of CuAuF₅, in space group P-1, lies 53 meV per atom below the crystal."]}, "run_times": {"this_property": ["r²SCAN+rVV10 single point, 55 runs (14 atoms, spin-polarised): from 28 s (80 k-points, cell with vacuum) to 2.3 min (1,040 k-points) on 16 vCPUs (AMD EPYC), summing to 83 min.", "r²SCAN+rVV10 relaxation in a fixed cell, 4 runs (14 atoms, 80 k-points, spin-polarised, cell with vacuum): from 25 s (5 steps) to 43 s (6 steps) on 16 vCPUs (AMD EPYC), summing to 2.2 min.", "r²SCAN+rVV10 single point with band energies, 4 runs (14 atoms, 80 k-points, spin-polarised, cell with vacuum): from 31 s (bands at 18 k-points) to 63 s (bands at 102 k-points) on 16 vCPUs (AMD EPYC), summing to 2.8 min.", "Together these used 23 vCPU-hours."]}}